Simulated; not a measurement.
{"formula": "Zr4CN3", "space_group": "Pm-3m", "property": "electric field gradients and quadrupole couplings", "method": {"name": "r²SCAN", "program": "dft", "known_error": "In our tests on 74 crystals, 83 quadrupole couplings of various elements lay typically 10% from the measured ones, and within 25% four times in five, though small ones can be far off."}, "notes": ["The gradients are for atoms at rest. Vzz is the tensor's principal value of largest size. A coupling is the size of eQVzz/h, for the isotope's tabulated quadrupole moment Q (Stone, IAEA, INDC(NDS)-0833, 2021). A site's number counts its element's sites in the structure's order."], "values": {"sites": {"Zr1": {"Vzz_1e21_V_per_m2": 0.0}, "Zr2": {"Vzz_1e21_V_per_m2": -8.4, "asymmetry": 0.0, "isotope": "91Zr", "quadrupole_coupling_size_MHz": 35.7, "highest_NQR_line_MHz": 10.7}, "C": {"Vzz_1e21_V_per_m2": 0.0}, "N": {"Vzz_1e21_V_per_m2": 0.22, "asymmetry": 0.0, "Vzz_axis": "along ⟨100⟩ (towards a neighbouring Zr)", "isotope": "14N", "quadrupole_coupling_size_MHz": 0.11, "highest_NQR_line_MHz": 0.082}}}, "structure": {"cell": {"a": 4.617}, "sites": [["Zr", "1a", 0, 0, 0], ["Zr", "3c", 0, 0.5, 0.5], ["C", "1b", 0.5, 0.5, 0.5], ["N", "3d", 0.5, 0, 0]], "relaxed_in": "r²SCAN", "starting_structure": "a calculated one from the Alexandria database"}, "ground_state": {"method": "r²SCAN", "program": "dft", "energy_above_hull_meV_per_atom": 5, "magnetic_order": "none"}, "notes_on_the_results": {"notes": ["Among the atoms of N, Vzz lies along 3 different directions.", "By Löwdin's projections, N's p orbital along the axis of Vzz holds 1.42 electrons, and the two across it 1.42 each on average. These counts move charge from anions to cations, so they compare only between sites with like neighbours, and to about 0.03 electron. In our tests an imbalance of under 0.2 electron followed the gradient poorly.", "At Zr2, a coarser mesh of k-points may change the gradient by up to a quarter, or by 0.04 × 10²¹ V/m² where it is small."]}, "run_times": {"this_property": ["r²SCAN single point with electric field gradients, 2 runs (8 atoms): 7 s (2,048 k-points) and 11 s (4,394 k-points) on 4 vCPUs (AMD EPYC).", "r²SCAN single point (8 atoms, 11×11×11 k-mesh): 8 s on 4 vCPUs (AMD EPYC).", "Together these used 1.7 vCPU-minutes."]}}